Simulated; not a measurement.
{"formula": "HgZn2S3", "space_group": "Fdd2", "property": "electronic permittivity and Born charges", "method": {"name": "HSE06 perturbation theory, with the ions held, on the structure from r²SCAN", "program": "dft", "known_error": "In our tests of HSE06 on 19 crystals without moments, the electronic permittivity was typically 2% from the measured one, and at worst 35% too low."}, "notes": ["Those differ slightly, which adds to the error of any difference between the runs, and can by itself fail a check.", "The indices and the reflectance, at normal incidence, hold well below the gap and above the vibrations, and the polarisability is by Clausius and Mossotti's relation. A single permittivity is a mean over directions, and the single index and the reflectance follow from the mean electronic permittivity. The principal indices are listed lowest first, and the birefringence is their spread.", "Tensors have x along a and y in the plane of a and b, and a Born tensor is that of the atom at its site's listed position, with a row for each direction of the field. An element's sites are numbered in the structure's order.", "The structure's stability wasn't tested in HSE06.", "The values leave out spin–orbit coupling.", "The remaining notes are on the crystal's structure and ground state.", "The gap in r²SCAN is typically 20 to 30% too narrow, by our tests."], "caution": "Some of these results are doubtful; see the notes after them.", "values": {"electronic_permittivity": 5.87, "refractive_index": 2.42, "principal_refractive_indices": [2.41, 2.426, 2.43], "birefringence": 0.021, "reflectance_below_the_gap": 0.173, "electronic_polarisability_Å3_per_formula_unit": 19.0, "electronic_permittivity_tensor": [[5.91, 0, 0], [0, 5.88, 0], [0, 0, 5.81]], "born_charges_e": [{"site": "Hg", "mean": 2.5, "tensor": [[2.49, -0.09, 0.03], [0.08, 2.51, 0.04], [0.01, -0.05, 2.49]]}, {"site": "Zn1", "mean": 2.11, "tensor": [[2.13, -0.25, 0], [0.24, 2.1, 0], [0, 0, 2.1]]}, {"site": "Zn2", "mean": 2.07, "tensor": [[2.04, 0.24, 0], [-0.24, 2.11, 0], [0, 0, 2.05]]}, {"site": "Zn3", "mean": 2.08, "tensor": [[2.1, 0.1, -0.03], [-0.1, 2.07, 0.15], [-0.02, -0.16, 2.08]]}, {"site": "S1", "mean": -2.19, "tensor": [[-2.17, -0.01, -0.03], [0.02, -2.2, 0.03], [-0.01, 0, -2.2]]}, {"site": "S2", "mean": -2.29, "tensor": [[-2.31, 0.07, 0], [0, -2.3, 0.04], [0.01, 0.01, -2.27]]}, {"site": "S3", "mean": -2.19, "tensor": [[-2.2, -0.06, 0.01], [-0.03, -2.19, 0], [0, -0.02, -2.17]]}]}, "structure": {"cell": {"a": 7.88, "b": 23.652, "c": 11.056}, "sites": [["Hg", "16b", 0.0033, 0.1707, 0], ["Zn", "8a", 0, 0, 0.4993], ["Zn", "8a", 0, 0, 0.9994], ["Zn", "16b", 0.0003, 0.165, 0.4996], ["S", "16b", 0.0012, 0.2584, 0.1338], ["S", "16b", 0.0161, 0.4207, 0.6224], ["S", "16b", 0.0174, 0.0824, 0.617]], "relaxed_in": "r²SCAN", "starting_structure": "a calculated one from the Alexandria database"}, "ground_state": {"method": "r²SCAN", "program": "dft", "energy_above_hull_meV_per_atom": 21, "magnetic_order": "none"}, "notes_on_the_results": {"notes": ["The field's first k-mesh was too coarse, so HSE06's response is from a finer one.", "Where the gap without exact exchange is narrow or closed, as it is here, HSE06's electronic permittivity can be far off."]}, "run_times": {"this_property": ["HSE06 single point (24 atoms, 25 k-points): 72 s on 16 vCPUs (AMD EPYC).", "HSE06 DFPT permittivity and Born charges with their ground state (24 atoms, 25 k-points): 37 min on 32 vCPUs (AMD EPYC).", "r²SCAN DFPT permittivity and Born charges with their ground state (24 atoms, 25 k-points): 5.1 min on 16 vCPUs (AMD EPYC).", "r²SCAN DFPT permittivity and Born charges with their ground state (24 atoms, 48 k-points, further k-points of its own for the field's response): 3.4 min on 16 vCPUs (AMD EPYC).", "HSE06 DFPT permittivity and Born charges with their ground state (24 atoms, 75 k-points, further k-points of its own for the field's response): 7.7 min on 32 vCPUs (AMD EPYC).", "Together these used 26 vCPU-hours."]}}